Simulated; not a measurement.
{"formula": "BiRuO4", "space_group": "P2_1/c", "property": "effective masses", "method": {"name": "r²SCAN without spin–orbit coupling or phonons, as the bare bands' conductivity masses, averaged over each edge's carriers at 300 K", "program": "The DFT code and BoltzTraP2 26.3.1", "known_error": "We have no test on magnets, whose masses depend strongly on the functional."}, "notes": ["A carrier's mass is the harmonic mean over directions.", "The distance to the next band is the least at one k-point, among the states within 0.1 eV of the edge.", "Spin–orbit coupling on its heavy atoms can change the masses markedly.", "The moments are held in their order, which a real crystal may have lost at 300 K. Another order, even of nearly the same energy, can halve or double a heavy mass.", "The remaining notes are on the crystal's structure and ground state.", "The ground state's band edges weren't searched for again with spin–orbit coupling, so its gap with that may be too wide. The ground state's two gaps alone don't show whether spin–orbit coupling has inverted the bands.", "The magnetic orders were compared without spin–orbit coupling, which is strong on Ru, and can change which is lowest.", "r²SCAN can choose the wrong magnetic order, or give one to a crystal that really has none."], "caution": "Some of these results are doubtful; see the notes after them.", "values": {"electron_mass_mₑ": 1.1, "electron_masses_by_direction_mₑ": {"along c": 0.47, "along b": 1.7, "normal to the bc plane": 48}, "electron_density_of_states_mass_mₑ": 2.5, "effective_density_of_conduction_states_at_300_K_per_cm3": 9.9e+19, "distance_to_the_next_conduction_band_of_its_spin_eV": 0.0, "hole_mass_mₑ": 2.4, "hole_masses_by_direction_mₑ": {"along b": 1.7, "at 7° from c": 1.8, "at 7° from the normal to the bc plane": 7.0}, "hole_density_of_states_mass_mₑ": 5.2, "effective_density_of_valence_states_at_300_K_per_cm3": 3e+20, "distance_to_the_next_valence_band_of_its_spin_eV": 0.0}, "structure": {"cell": {"a": 7.479, "b": 5.468, "c": 7.553, "beta": 101.46}, "sites": [["Bi", "4e", 0.164, 0.218, 0.3905], ["Ru", "4e", 0.3352, 0.7345, 0.2031], ["O", "4e", 0.1096, 0.5298, 0.1791], ["O", "4e", 0.1789, 0.0026, 0.134], ["O", "4e", 0.3295, 0.6565, 0.9502], ["O", "4e", 0.4431, 0.0879, 0.7874]], "relaxed_in": "r²SCAN", "starting_structure": "a calculated one from the Alexandria database"}, "ground_state": {"method": "r²SCAN", "program": "dft", "energy_above_hull_meV_per_atom": 0, "magnetic_order": "antiferromagnetic"}, "notes_on_the_results": {"notes": ["Two bands of one spin meet at the conduction bottom.", "The gap of these bands, 0.50 eV, is well under HSE06's, 1.37, but HSE06 can overstate the gaps of such compounds, so either may be the nearer.", "The real crystal may be a metal, without these band edges.", "The magnetic cell is twice as large as the crystal's primitive cell. That folds the bands, so the next band can be the same one, brought from another wavevector.", "The remaining notes are on the crystal's structure and ground state.", "Without a U, the gap in r²SCAN of a compound with moments on an open d shell can be several times too narrow."]}, "run_times": {"this_property": ["r²SCAN single point with band energies, 9 runs (48 atoms, 72 k-points, spin-polarised): from 36 s (bands at 2 k-points) to 4.4 min (bands at 239 k-points) on 16 vCPUs (AMD EPYC), summing to 25 min.", "BoltzTraP2, band interpolation and Boltzmann transport (48 atoms, 30 bands, 685 irreducible k-points): 28 s on 4 vCPUs (Intel Xeon).", "Together these used 6.8 vCPU-hours."]}}